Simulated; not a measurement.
{"formula": "Ga7AlP8", "space_group": "F-43m", "property": "point defect", "of": {"defect": "C on P's site", "site": ["P", "16e", 0.375, 0.375, 0.375]}, "method": {"name": "HSE06 supercell at one k-point, with the atoms held where r²SCAN left them after a search in PBEsol, and corrected for its size", "program": "VASP 6.6.1, with our DFT code for the band gap and the permittivities, and pydefect 0.10.1 for the correction", "known_error": "Only two deep acceptors' levels were checked, which were 0.06 and 0.13 eV deeper than measured."}, "notes": ["Only the nearest neighbours are listed, so longer bonds may be left out.", "A shallow level's depth isn't the hybrid's own, since the model takes its mass and permittivity from the study in r²SCAN.", "The remaining notes are on the crystal's structure and ground state.", "The gap in r²SCAN is typically 20 to 30% too narrow, by our tests."], "caution": "Some of these results are doubtful; see the notes after them.", "values": {"host_band_gap_eV": 2.27, "stable_charges": [0, -1], "transition_levels": [{"charges": "0/-1", "above_valence_band_eV": 0.07, "below_conduction_band_eV": 2.2, "kind": "shallow acceptor"}]}, "structure": {"cell": {"a": 10.912}, "sites": [["Ga", "4a", 0, 0, 0], ["Ga", "24g", 0.0001, 0.25, 0.25], ["Al", "4b", 0.5, 0.5, 0.5], ["P", "16e", 0.375, 0.375, 0.375], ["P", "16e", 0.875, 0.875, 0.875]], "relaxed_in": "r²SCAN", "starting_structure": "an ordered model of a disordered alloy, made by putting other elements into a structure from the Materials Project or the Crystallography Open Database and relaxing it with the learned potential PET-OMat"}, "ground_state": {"method": "r²SCAN", "program": "our DFT code", "energy_above_hull_meV_per_atom": 2, "magnetic_order": "none"}, "notes_on_the_results": {"notes": ["Charges from +1 to −1 were calculated, in a supercell of 64 atoms whose images lie 10.9 Å apart. There, at one mean-value k-point, away from Γ, VASP relaxed nine defect structures with PBEsol, and then, with r²SCAN, the best at each charge that the defect held. A relaxation stops, often at its first step in the second functional, once it is predicted to gain under 4 meV more in the first or 8 meV in the second, and that gain is counted. One that runs out of steps may have up to 50 meV left. The size correction (after Kumagai and Oba) uses a static permittivity of 11.2. Of two sites it is on the one that is lowest at a charge of −1, by 0.16 eV in PBEsol. Its other charges were started only there, and on another site its levels may differ.", "VASP then ran HSE06 on two of the defect's structures and on the perfect cell, with the atoms held. Those are the states that were stable in r²SCAN or might become so, and the hybrid hasn't tested any other charge. The valence-band top is the perfect cell's highest level, moved by r²SCAN's step from its k-point to the true top, and the gap of 2.3 eV is HSE06's by our DFT code.", "As the Fermi level rises through the gap, the defect's charge goes from 0 to −1. (0/−1) is shallow: no deeper state of its hole was found, and a hydrogen-like model with a calculated band mass of 0.61 free-electron masses binds it by roughly 0.066 eV. No positive state was found to be stable in the gap.", "Counting from the valence-band top, the study from r²SCAN's energies, in the same gap, has (0/−1) shallow, about 0.066 eV from the valence-band top by a hydrogen-like model.", "At a charge of −1, it has 1 Al at 2.01 Å and 3 Ga at 2.04 Å, where P had 3 Ga at 2.36 Å and 1 Al at 2.36 Å.", "In HSE06 some of the charge is in a band at a charge of 0, so that state is left out.", "These further numbers aren't settled. A state at a charge of 0 isn't counted, since some of the charge is in a band. If it is counted, then by HSE06's own states, at 0 and −1, (0/−1) lies 0.13 eV above the valence-band top. The energy of so spread a hole depends on the cell. At its one k-point, the perfect crystal's highest filled level lies 0.19 eV below the valence-band top, and the hole gains up to 0.10 eV by exchange with itself."]}, "run_times": {"this_property": ["Our DFT code, r²SCAN single point (16 atoms, 3×3×3 k-mesh): 6 s on 4 vCPUs (AMD EPYC).", "Our DFT code, HSE06 single point with band energies (16 atoms, 3×3×3 k-mesh, bands at 2 k-points): 29 s on 16 vCPUs (AMD EPYC).", "Our DFT code, r²SCAN single point with band energies (16 atoms, 4×4×4 k-mesh, bands at 4 k-points): 12 s on 4 vCPUs (AMD EPYC).", "Our DFT code, r²SCAN DFPT Γ-point phonons, permittivity and Born charges with their ground state (16 atoms, 4×4×4 k-mesh, 4×4×4 k-mesh for the density and further k-points of its own for the field's response): 49 s on 16 vCPUs (AMD EPYC).", "pydefect, finite-size charge corrections, 9 runs: 2 to 3 s each on 4 vCPUs, summing to 19 s.", "Its runs, timed or not, include those on the perfect crystal, and the semilocal search for the defect's structures."]}}